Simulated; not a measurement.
{"formula": "NaPO3", "space_group": "P-1", "property": "electric field gradients and quadrupole couplings", "method": {"name": "r²SCAN", "program": "dft", "known_error": "In our tests on 74 crystals, 83 quadrupole couplings of various elements lay typically 10% from the measured ones, and within 25% four times in five, though small ones can be far off."}, "notes": ["The gradients are for atoms at rest. Vzz is the tensor's principal value of largest size. A coupling is the size of eQVzz/h, for the isotope's tabulated quadrupole moment Q (Stone, IAEA, INDC(NDS)-0833, 2021). A site's number counts its element's sites in the structure's order.", "The remaining notes are on the crystal's structure and ground state.", "The gap in r²SCAN is typically 20 to 30% too narrow, by our tests."], "caution": "Some of these results are doubtful; see the notes after them.", "values": {"sites": {"Na1": {"Vzz_1e21_V_per_m2": -0.43, "asymmetry": 0.5, "Vzz_axis": "towards a neighbouring O", "isotope": "23Na", "quadrupole_coupling_size_MHz": 1.09, "highest_NQR_line_MHz": 0.565}, "Na2": {"Vzz_1e21_V_per_m2": -0.42, "asymmetry": 0.53, "Vzz_axis": "along a", "isotope": "23Na", "quadrupole_coupling_size_MHz": 1.07, "highest_NQR_line_MHz": 0.559}, "Na3": {"Vzz_1e21_V_per_m2": -0.61, "asymmetry": 0.81, "Vzz_axis": "towards a neighbouring O", "isotope": "23Na", "quadrupole_coupling_size_MHz": 1.54, "highest_NQR_line_MHz": 0.85}, "P1": {"Vzz_1e21_V_per_m2": -8.02, "asymmetry": 0.41}, "P2": {"Vzz_1e21_V_per_m2": -8.64, "asymmetry": 0.55}, "P3": {"Vzz_1e21_V_per_m2": -8.4, "asymmetry": 0.4}, "O1": {"Vzz_1e21_V_per_m2": 8.02, "asymmetry": 0.24, "isotope": "17O", "quadrupole_coupling_size_MHz": 4.96, "highest_NQR_line_MHz": 1.47}, "O2": {"Vzz_1e21_V_per_m2": 7.99, "asymmetry": 0.21, "isotope": "17O", "quadrupole_coupling_size_MHz": 4.95, "highest_NQR_line_MHz": 1.47}, "O3": {"Vzz_1e21_V_per_m2": 13.7, "asymmetry": 0.42, "isotope": "17O", "quadrupole_coupling_size_MHz": 8.46, "highest_NQR_line_MHz": 2.46}, "O4": {"Vzz_1e21_V_per_m2": 13.6, "asymmetry": 0.49, "isotope": "17O", "quadrupole_coupling_size_MHz": 8.41, "highest_NQR_line_MHz": 2.42}, "O5": {"Vzz_1e21_V_per_m2": 8.18, "asymmetry": 0.04, "isotope": "17O", "quadrupole_coupling_size_MHz": 5.07, "highest_NQR_line_MHz": 1.52}, "O6": {"Vzz_1e21_V_per_m2": 8.54, "asymmetry": 0.23, "isotope": "17O", "quadrupole_coupling_size_MHz": 5.28, "highest_NQR_line_MHz": 1.57}, "O7": {"Vzz_1e21_V_per_m2": 7.76, "asymmetry": 0.26, "isotope": "17O", "quadrupole_coupling_size_MHz": 4.8, "highest_NQR_line_MHz": 1.42}, "O8": {"Vzz_1e21_V_per_m2": 8.01, "asymmetry": 0.25, "isotope": "17O", "quadrupole_coupling_size_MHz": 4.96, "highest_NQR_line_MHz": 1.47}, "O9": {"Vzz_1e21_V_per_m2": 13.7, "asymmetry": 0.4, "isotope": "17O", "quadrupole_coupling_size_MHz": 8.49, "highest_NQR_line_MHz": 2.47}}}, "structure": {"cell": {"a": 7.017, "b": 7.066, "c": 7.832, "alpha": 93.61, "beta": 103.12, "gamma": 90.01}, "sites": [["Na", "2i", 0.0551, 0.2516, 0.2799], ["Na", "2i", 0.256, 0.4769, 0.0148], ["Na", "2i", 0.4215, 0.7434, 0.7017], ["P", "2i", 0.0405, 0.7369, 0.3187], ["P", "2i", 0.2806, 0.9461, 0.1162], ["P", "2i", 0.3792, 0.2644, 0.6784], ["O", "2i", 0.0431, 0.5623, 0.2016], ["O", "2i", 0.1271, 0.7334, 0.5099], ["O", "2i", 0.132, 0.9133, 0.2424], ["O", "2i", 0.1772, 0.1839, 0.7105], ["O", "2i", 0.2424, 0.8062, 0.962], ["O", "2i", 0.2755, 0.1541, 0.0956], ["O", "2i", 0.3658, 0.2694, 0.4873], ["O", "2i", 0.4415, 0.4381, 0.7968], ["O", "2i", 0.4893, 0.9124, 0.247]], "relaxed_in": "r²SCAN", "starting_structure": "a calculated one from the Materials Project"}, "ground_state": {"method": "r²SCAN", "program": "dft", "energy_above_hull_meV_per_atom": 0, "magnetic_order": "none"}, "notes_on_the_results": {"notes": ["Where the asymmetry is near 1, Vzz's sign and axis say little."]}, "run_times": {"this_property": ["r²SCAN single point with electric field gradients (30 atoms, 120 k-points): 14 s on 16 vCPUs (AMD EPYC)."]}}